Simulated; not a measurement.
{"formula": "Ti2NbGa", "space_group": "P4/mmm", "property": "electric field gradients and quadrupole couplings", "method": {"name": "r²SCAN", "program": "dft", "known_error": "In our tests on 74 crystals, none a known magnet or with a U, 83 quadrupole couplings lay typically 10% from the measured ones, but small ones can be far off, and in four salts with nearly degenerate d orbitals Fe's Mössbauer splittings were mostly 1.6 to 3 times too large."}, "notes": ["The gradients are for atoms at rest. Vzz is the tensor's principal value of largest size. A coupling is the size of eQVzz/h, for the isotope's tabulated quadrupole moment Q (Stone, IAEA, INDC(NDS)-0833, 2021).", "The gradients are those of the magnetic state, whose order, uneven filling of the orbitals or slight distortion can give a site a gradient or an asymmetry that the structure's symmetry forbids. Where it makes a site's atoms differ, the largest is given. An NQR line leaves out the hyperfine field of that order, which would split it."], "caution": "Some of these results are doubtful; see the notes after them.", "values": {"sites": {"Ti": {"Vzz_1e21_V_per_m2": -2.71, "asymmetry": 0.51, "isotope": "49Ti", "quadrupole_coupling_size_MHz": 16.2, "highest_NQR_line_MHz": 3.37}, "Nb": {"Vzz_1e21_V_per_m2": -4.27, "asymmetry": 0.0, "isotope": "93Nb", "quadrupole_coupling_size_MHz": 33.1, "highest_NQR_line_MHz": 5.51}, "Ga": {"Vzz_1e21_V_per_m2": 1.07, "asymmetry": 0.0, "Vzz_axis": "along c", "isotope": "69Ga", "quadrupole_coupling_size_MHz": 4.41, "highest_NQR_line_MHz": 2.21}}}, "structure": {"cell": {"a": 4.252, "c": 3.626}, "sites": [["Ti", "2e", 0, 0.5, 0.5], ["Nb", "1a", 0, 0, 0], ["Ga", "1c", 0.5, 0.5, 0]], "relaxed_in": "r²SCAN", "starting_structure": "a calculated one from the Alexandria database"}, "ground_state": {"method": "r²SCAN", "program": "dft", "energy_above_hull_meV_per_atom": 40, "magnetic_order": "antiferromagnetic"}, "notes_on_the_results": {"notes": ["By Löwdin's projections, Ga's p orbital along the axis of Vzz holds 0.90 electrons, and the two across it 0.94 each on average. These counts move charge from anions to cations, so they compare only between sites with like neighbours, and to about 0.03 electron. In our tests an imbalance of under 0.2 electron followed the gradient poorly.", "At Ti and Nb, a coarser mesh of k-points may change the gradient by up to a quarter, or by 0.04 × 10²¹ V/m² where it is small.", "The remaining notes are on the crystal's structure and ground state.", "The crystal lies 40 meV per atom above another structure of this formula, one built by analogy with a form of Ti₂NbAl, in space group Cmcm.", "DFT often gives a metal weak moments that the real one lacks, so this one's may not be real."]}, "run_times": {"this_property": ["r²SCAN single point with electric field gradients, 2 runs (8 atoms, spin-polarised): 32 s (1,440 k-points) and 45 s (3,072 k-points) on 16 vCPUs (Intel Xeon).", "r²SCAN single point (8 atoms, 1,536 k-points, spin-polarised): 29 s on 16 vCPUs (Intel Xeon).", "Together these used 28 vCPU-minutes."]}}